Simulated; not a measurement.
{"what": "Modifying a surface, as before an etch: O replaced by 2 Cl, on a rearranged form of bare anatase TiO₂(001)", "coverage": "4 exchanges in the cell, which is 3.1 per nm², or 4/9 for each (1×1) cell of the unreconstructed face", "series": "The coverage changes, through 1, 2, 4, 7 and 9 in the cell.", "method": "Plane-wave PAW DFT in our DFT code, with a smooth cutoff centred on 570 eV, a Γ-centred 2×2 mesh, a dipole correction, and Gaussian smearing of 0.02 eV, extrapolated to zero. Slabs and gases were relaxed in r²SCAN+rVV10. RPBE, rev-vdW-DF2 and HSE06 are single points on the r²SCAN+rVV10 structures and lattice, and of those only rev-vdW-DF2 has dispersion. The cell keeps the untreated lattice, so a modified layer can be strained. Energies have no zero-point, thermal or spin–orbit terms, and none is a barrier. Each slab's energy had a search for lower electronic states, spin-polarised ones included (a lighter one in HSE06). Each gas is the lowest of a few shapes, in each functional's own lowest spin, which needn't be the measured ground state.", "starting_surface": "Ti₃₆O₇₂, over 128.3 Å². The slab was cut from the bulk crystal, with 4 trilayers, of which the lowest 2 are held. Its back is bare and relaxed. This slab is the plain cut, which leaves out any reconstruction of the real clean face. An adsorbate can open its strained Ti–O–Ti bridges. All that, and any count in its name, describes the surface as it was first made. A further search with nothing added, on learned potentials and then in DFT, found a rearranged form, which is the start here. Its energy against the first, in eV a cell, is -0.79 in r²SCAN+rVV10, -2.06 in RPBE and -0.95 in rev-vdW-DF2. Back bonds broken: 8 Ti–O. New ones: 3 Ti–O. Atoms other than H, N, O, S and halogens that lie over 1.2 Å from the first places that they best match: 2 Ti (up to 2.6 Å). Its top, from which heights count, lies 1.7 Å above the first form's. A real surface needn't have this form.", "search": "Basin hopping with short anneals, on the learned potentials PET-MAD-XS and PET-MAD-S (1.6), which have no spin, tried 7,726 structures, with the added atoms on the surface, in its bonds and beneath it. From the lowest, 200 more were tried on another learned potential. The lowest from a search that began on the surface as it was first made was a start and a candidate too. The lowest structures at a neighbouring coverage (after a further search) and with other added elements were also tried here, first on a learned potential. The surface's own atoms could move, but none was added or lost beyond the exchange, which fixes only the net composition. A structure didn't count if a molecule had come off, if two like added atoms had bonded, if one lay among the held atoms, or if it stood over 6 Å above the starting top. DFT calculated 20 of them and relaxed 16, with PET-MAD-S choosing the optimiser's steps. The lowest in this cell needn't be the real surface's form, nor one that it can reach.", "known_errors": "This surface's values haven't been checked against measurements. On elemental metals, r²SCAN+rVV10 overbound 14 measured adatoms by a mean 12% of their bonds (0.41 eV), and RPBE erred by 5%. Against nine measured enthalpies of reactions among main-group gases, the bare electronic energies were off by a mean 2% (0.16 eV) in r²SCAN+rVV10, 8% in RPBE, 5% in rev-vdW-DF2 and 2% in HSE06. Against four of tungsten's fluorides, which also lack spin–orbit coupling, r²SCAN+rVV10 overbound by a mean 7% (0.9 eV). Removal energies haven't been checked against measurements, and aren't etch rates. They can jump by several eV between coverages, with how well the hole heals. Of about 1,600 whose remaining atoms another calculation also reached, a fifth were over 10% lower with the rest in its lowest known form. RPBE's removal energies can be far below the others'. In one test each on Si, TiN and HfO₂, relaxing the slabs in RPBE at its own volume raised them by 1, 5 and 19% (up to 0.65 eV), which closed under a fifth of that difference. A second search, twice as hard and from another seed, ended over 0.05 eV a cell above or below the first in 3 of 78 plain overlayers, and in 33 of 76 rebuilt layers. Those 33 differed by a median 3% of the mean reaction energy (0.04 eV), and four by over 10%. On the same structures and one k-point, VASP differed from our DFT code by a mean 0.7% in both 173 reaction energies (0.01 eV) and 100 removal energies (0.03 eV). Lower structures can still have been missed. A rebuilt layer's shift of levels depends on the structure that its search ended in, which all the methods share. In 76 such layers a second search moved it by a mean 22% (0.24 eV) in r²SCAN+rVV10, and by up to 2 eV, with a change of sign. It moved 78 plain overlayers' shifts by a mean 4%, and seven of those by 0.05 to 0.5 eV.", "lowest_structure_in_r²SCAN+rVV10": "Back bonds broken in the cell, besides those of the atoms that were exchanged: 0. Added atoms that lie beneath a neighbour: 0. Atoms other than H, N, O, S and halogens that lie over 1.2 Å from the starting places that they best match: 2 Ti (up to 3.4 Å). New bonds among the surface's own atoms: 3 Ti–O.", "reaction_energies_eV (negative is downhill)": [{"reaction": "O(surface) + 2 HCl(g) → 2 Cl(surface) + H₂O(g)", "mean_from_the_starting_surface": {"r²SCAN+rVV10": -1.63, "RPBE": -0.68, "rev-vdW-DF2": -1.37, "HSE06": -1.25}, "methods_on_its_sign": "they agree", "mean_from_2_to_4_in_the_cell": {"r²SCAN+rVV10": -1.09, "RPBE": -0.35, "rev-vdW-DF2": -0.93, "HSE06": -0.77}}, {"reaction": "O(surface) + Cl₂(g) → 2 Cl(surface) + 1/2 O₂(g)", "mean_from_the_starting_surface": {"r²SCAN+rVV10": -1.06, "RPBE": -0.13, "rev-vdW-DF2": -0.67, "HSE06": -0.6}, "methods_on_its_sign": "they agree"}], "taking_off_an_atom": {"about": "The energy to take one atom of the surface into the gas, alone or with ligands from within 5 Å. PET-MAD-S ranked up to 12 unlike atoms that have enough within that reach, mostly with only their own and the nearest others, and DFT relaxed what the easiest of those left behind. That had no further search, so each value is an upper bound on its reaction's energy in this cell. A lone atom was taken from a modified site. Bonds and moves are net changes, since a like atom can drop into the hole. Only these products were tried.", "from_this_surface": [{"leaves_as": "TiCl₄(g)", "its_unpaired_electrons_in_r²SCAN+rVV10": 0, "energy_eV": {"r²SCAN+rVV10": 3.22, "RPBE": 1.14, "rev-vdW-DF2": 2.71, "HSE06": 2.44}, "methods_on_the_sign": "they agree", "bonds_cut": {"Ti–O": 2, "Ti–Cl": 4}, "net_bonds_gained_by_the_rest": {"Ti–O": 2}, "its_ligands": "It had 3 of its 4 ligands, and took 1 from other atoms.", "atoms_tried": 7, "largest_move_of_the_rest_Å": 3.18}]}, "the_modified_layer": {"about": "All in r²SCAN+rVV10, as means over each group. For the surface's own atoms, two numbers are the values before and after the modification. Bonds are judged by distance. A back bond joins two of the starting surface's atoms, other than H and terminal groups, and counts as broken once it's 25% longer or another atom has gone into it. ICOHP (more negative for a stronger covalent bond, and not a bond energy) and the bond order ICOBI come from our DFT code's own, still provisional projection, and compare only between bonds of the same elements. Bader's charges are left out where their basins are in doubt. Löwdin's depend on the projection, and show only trends.", "added_atoms": [{"atoms": "4 Cl, bonded to 2 Ti", "height_over_those_Å": 1.22, "Bader_charge_e": -0.61, "Löwdin_charge_e": -0.32, "Cl–Ti": {"length_Å": 2.455, "range_Å": [2.32, 2.55], "ICOHP_eV": -2.73, "ICOBI": 0.48}}, {"atoms": "4 Cl, bonded to 1 Ti", "height_over_those_Å": 1.81, "Bader_charge_e": -0.54, "Löwdin_charge_e": -0.28, "Cl–Ti": {"length_Å": 2.21, "range_Å": [2.17, 2.26], "ICOHP_eV": -4.82, "ICOBI": 1.0}}], "lowest_and_highest_added_atom_over_the_starting_top_Å": [-2.13, 2.29], "mean_distance_to_the_nearest_like_added_atom_Å": {"Cl": 3.3}, "the_surface's_atoms": [{"atoms": "7 Ti, bonded to 1 Cl of the added atoms", "rise_Å": -0.14, "Bader_charge_e": [2.31, 2.3], "change_of_Löwdin_charge_e": -0.06, "back_bonds_an_atom": {"before": 5.0, "kept": 4.1, "lost_in_the_exchange": 0.9, "new": {"O": 0.3}}, "kept_back_bonds": {"to": "O", "length_Å": [1.908, 1.909], "ICOHP_eV": [-4.82, -4.72], "ICOBI": [0.747, 0.716]}}, {"atoms": "1 Ti, bonded to 2 Cl of the added atoms", "rise_Å": -0.24, "Bader_charge_e": [2.25, 2.22], "change_of_Löwdin_charge_e": -0.16, "back_bonds_an_atom": {"before": 4.0, "kept": 3.0, "lost_in_the_exchange": 1.0}, "kept_back_bonds": {"to": "O", "length_Å": [1.932, 1.846], "ICOHP_eV": [-5.28, -5.61], "ICOBI": [0.869, 0.905]}}, {"atoms": "1 Ti, bonded to 3 Cl of the added atoms", "rise_Å": 1.41, "Bader_charge_e": [2.26, 2.19], "change_of_Löwdin_charge_e": -0.18, "back_bonds_an_atom": {"before": 4.0, "kept": 2.0, "lost_in_the_exchange": 2.0}, "kept_back_bonds": {"to": "O", "length_Å": [1.825, 1.806], "ICOHP_eV": [-5.98, -6.01], "ICOBI": [0.994, 0.988]}}], "broken_back_bonds_in_the_cell": 0}, "levels_eV": {"about": "The edges are the highest filled and lowest empty levels on the mesh, from the vacuum over the top face. The whole slab's are often states of its untreated back, so the upper half's take only levels with a third or more of their weight above about the starting slab's middle, and can jump by 1 eV or more as a level crosses that share. They are a thin slab's, which may be surface states, and aren't the bulk's ionisation energy or electron affinity.", "edges": {"r²SCAN+rVV10": {"before": {"whole_slab": [-7.1, -4.71], "upper_half": [-7.31, -4.43]}, "after": {"whole_slab": [-8.11, -5.91], "upper_half": [-8.11, -5.91]}}, "HSE06": {"before": {"whole_slab": [-7.83, -4.29], "upper_half": [-8.03, -4.0]}, "after": {"whole_slab": [-8.75, -5.55], "upper_half": [-8.75, -5.55]}}}, "rise_of_the_vacuum_level_over_the_held_atoms'_potential": {"r²SCAN+rVV10": 1.16, "RPBE": 1.16, "rev-vdW-DF2": 1.04, "HSE06": 1.21}}, "other_structures": {"others_that_r²SCAN+rVV10_relaxed_to_within_0.01_to_0.2_eV_a_cell": 1}, "structure": {"about": "Relaxed in r²SCAN+rVV10, in Cartesian Å, and without its 54 deepest atoms.", "cell": [[11.325, 0.0, 0.0], [0.0, 11.325, 0.0], [0.0, 0.0, 28.0]], "added": ["Cl 7.01 3.92 14.14", "Cl 4.34 2.36 12.17", "Cl 4.56 5.54 12.02", "Cl 0.01 4.57 11.48", "Cl 11.26 10.51 11.47", "Cl 3.81 10.84 11.11", "Cl 1.57 1.73 9.76", "Cl 9.67 2.06 9.72"], "others": ["Ti 6.33 3.80 12.08", "O 7.12 2.35 11.35", "O 7.35 4.94 11.10", "O 7.53 11.02 10.33", "O 7.60 7.71 10.30", "O 0.04 7.55 10.16", "O 3.63 7.55 10.13", "Ti 7.41 1.40 9.85", "Ti 3.86 2.13 9.75", "O 3.91 3.84 9.71", "Ti 7.57 6.02 9.70", "Ti 0.01 5.83 9.67", "Ti 0.00 9.26 9.66", "Ti 3.82 5.74 9.64", "Ti 3.74 9.19 9.57", "Ti 7.55 9.37 9.54", "O 5.60 1.59 9.31", "O 9.44 5.72 9.27", "O 1.90 5.63 9.26", "O 1.86 9.49 9.21", "O 9.46 9.42 9.21", "O 5.68 5.88 9.20", "O 5.64 9.35 9.20", "O 7.53 1.76 7.87", "O 3.71 1.84 7.82", "O 11.32 5.56 7.72", "O 7.57 5.67 7.71", "O 3.79 5.72 7.68", "O 11.32 9.43 7.66", "O 7.55 9.39 7.65", "O 3.75 9.33 7.63", "O 11.32 1.85 7.37", "Ti 5.70 1.82 7.33", "Ti 1.90 5.61 7.29", "Ti 9.43 5.61 7.29", "Ti 5.69 5.62 7.28", "Ti 9.47 9.40 7.25", "Ti 5.63 9.38 7.25", "Ti 9.53 1.85 7.25", "Ti 1.86 9.41 7.25", "Ti 1.82 1.84 7.23", "O 5.67 3.72 6.90", "O 1.94 3.74 6.86", "O 1.82 7.51 6.86", "O 9.36 3.74 6.86", "O 9.47 7.51 6.86", "O 5.63 11.28 6.86", "O 9.40 11.29 6.86", "O 1.92 11.28 6.85", "O 5.69 7.51 6.83"]}, "run_times": ["r²SCAN+rVV10 relaxation of the starting surface in our DFT code, with other functionals' single points, 2 runs (108 atoms): 575 to 1,186 s each on 16 vCPUs (AMD EPYC, AMD EPYC 9755).", "r²SCAN+rVV10 relaxations of a gas in our DFT code, with other functionals' single points, 5 runs (2 to 5 atoms): 93 to 800 s each on 8 vCPUs (AMD EPYC).", "relaxations with the treatment undone, on the learned potential PET-MAD-S (1.6): 127 s on 16 vCPUs (Intel Xeon 6975P-C).", "HSE06 single points in our DFT code, from r²SCAN+rVV10's states, 2 runs (108 to 112 atoms): 47 to 86 s each on one H100.", "basin hopping on the learned potentials PET-MAD-XS and PET-MAD-S (1.6), 3 runs (112 atoms): 1,587 to 2,150 s each on 16 vCPUs (AMD EPYC).", "random changes to structures, with no calculation: 8 s on 4 vCPUs (Intel Xeon).", "relaxations with a learned potential, and not DFT, 5 runs (112 atoms): 3 to 10 s each on one shared H100.", "r²SCAN+rVV10 relaxations of a coverage's candidates in our DFT code, with other functionals' single points (112 atoms): 5,075 s on 16 vCPUs (AMD EPYC 9755).", "r²SCAN+rVV10 relaxations of the surfaces that products leave behind, in our DFT code, with other functionals' single points (107 atoms): 985 s on 16 vCPUs (AMD EPYC 9755)."]}